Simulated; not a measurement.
{"formula": "Ce2CuSbS5", "space_group": "Ima2", "property": "spontaneous polarisation and its reversal", "method": {"name": "r²SCAN, with a search for a non-polar structure from which the Berry phase could be followed, at 0 K", "program": "The DFT code, with our own scripts for that search", "known_error": "The error of these figures isn't known, since our tests against measurement counted no such run."}, "notes": ["Of five far references that were found, DFT was given only the one that a learned potential, PET-OMat, chose after relaxing each itself. No value here is the potential's.", "References were sought only in the cell of the crystal's magnetic order. An antipolar order that needs a larger cell wasn't tried, and could lie far lower, even below the crystal.", "The search can miss a real ferroelectric, as in our tests it did NaNO₂, which reverses by turning its groups.", "The values leave out spin–orbit coupling.", "The remaining notes are on the crystal's structure and ground state.", "r²SCAN leaves the 4f electron of trivalent Ce at the Fermi level, which can make an insulator a metal. A partly filled 4f shell has several states in r²SCAN, and a calculation can end in one that is up to 0.1 eV per atom above the lowest.", "Beside the open 4f shell of trivalent Ce, Eu or Yb, the gap in r²SCAN usually opens at the 4f levels, and was 4 to 8 times too narrow in our tests on five oxides.", "r²SCAN can choose the wrong magnetic order, or give one to a crystal that really has none."], "caution": "Some of these results are doubtful; see the notes after them.", "values": {"spontaneous_polarisation_μC_per_cm2": null, "switching_barrier_upper_bound_meV_per_atom": null, "polar_well_depth_upper_bound_meV_per_atom": null, "ideal_switching_field_upper_bound_MV_per_cm": null}, "structure": {"cell": {"a": 13.255, "b": 7.535, "c": 7.65}, "sites": [["Ce", "4a", 0, 0, 0], ["Ce", "4b", 0.25, 0.139, 0.3849], ["Cu", "4a", 0, 0, 0.5339], ["Sb", "4b", 0.25, 0.6759, 0.2178], ["S", "4b", 0.25, 0.5094, 0.498], ["S", "8c", 0.1052, 0.1828, 0.6703], ["S", "8c", 0.1015, 0.6572, 0.8304]], "relaxed_in": "r²SCAN", "starting_structure": "a measured one from the Crystallography Open Database"}, "ground_state": {"method": "r²SCAN", "program": "dft", "energy_above_hull_meV_per_atom": 29, "magnetic_order": "antiferromagnetic"}, "notes_on_the_results": {"notes": ["This run failed a check, so its figures are only in these notes, as calculated, and aren't given as values. The non-polar structure that was found is so distant that, without a firm path to it, it says little of the polar well.", "No polarisation or barrier is given. The reference is a non-polar structure halfway to the reversed crystal, but a point on the way to it couldn't be calculated. Each atom is taken straight to a nearby place of its kind in the reversed copy, so routes on which a group turns far, and most on which layers slide, aren't tried.", "Relaxed with its symmetry held, the reference has space group P-1, and came out 119 meV per atom above the crystal.", "With its own axes and origin, it has a = 7.566 Å, b = 7.861 Å, c = 8.699 Å, alpha = 73.56°, beta = 69.21° and gamma = 66.15°, with Ce at 2i (0.0137, 0.4711, 0.2557), Ce at 2i (0.4342, 0.8203, 0.672), Cu at 1a (0, 0, 0), Cu at 1h (0.5, 0.5, 0.5), Sb at 2i (0.3116, 0.9475, 0.2093), S at 2i (0.1016, 0.7263, 0.9215), S at 2i (0.174, 0.1058, 0.4615), S at 2i (0.2632, 0.5538, 0.3877), S at 2i (0.3738, 0.1958, 0.6971) and S at 2i (0.3972, 0.2443, 0.0665).", "This reference did relax, but we give no depth for the polar well where a calculation on its route failed or is in doubt.", "The search found only far references, which take a large shear, or a shift of over 1.2 Å for some atom or 0.56 Å as a root mean square. A real crystal may well not switch by so long a route.", "The remaining notes are on the crystal's structure and ground state.", "The ground state's band edges weren't searched for again with spin–orbit coupling, so its gap with that may be too wide."]}, "run_times": {"this_property": ["The learned potential PET-OMat, screening of polarisation-switching paths (36 atoms, 5 paths): 73 s on 4 vCPUs (AMD EPYC).", "r²SCAN relaxation, 2 runs (36 atoms, 30 k-points, spin-polarised): 2.8 min (2 steps) and 15 min (30 steps) on 16 vCPUs (Intel Xeon).", "r²SCAN single point (36 atoms, 60 k-points, spin-polarised): 2.2 min on 16 vCPUs (Intel Xeon).", "r²SCAN single point with band energies, 2 runs (36 atoms, 60 k-points, spin-polarised): 3.0 min (bands at 46 k-points) and 5.0 min (bands at 132 k-points) on 16 vCPUs (Intel Xeon).", "r²SCAN single point with Berry-phase polarisation, with its SCF unconverged, 9 runs (36 atoms, 4×4×4 k-mesh, spin-polarised): 12 to 34 min each on 16 vCPUs (Intel Xeon), summing to 3.4 h.", "Together these used 61 vCPU-hours."]}}